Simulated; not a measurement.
{"formula": "Zr2V2FeCo", "space_group": "Amm2", "property": "Bader charges", "method": {"name": "r²SCAN, with Bader's analysis of the density", "program": "our DFT code", "known_error": "In our tests on over 100 crystals, our DFT code's and VASP's mean charges of an element differed by 0.01 e in the median, and by about 0.3 e at most, in perchlorates, where our DFT code's match a calculation with all the electrons."}, "notes": ["Sites are numbered by element in the order of the structure's list, and are given only where an element's atoms differ by 0.05 e or more.", "A Bader charge is not an oxidation state: in a salt it's usually smaller, and in an alloy it also counts how the atoms share the space.", "Our own script averages the atoms' charges, and gives any maximum of the density on a bond between two like atoms of a non-metal or metalloid to those atoms.", "Electrons between the atoms, as in an electride, count as an atom's unless the density has a maximum there.", "The remaining notes are on the crystal's structure and ground state.", "r²SCAN puts the magnetic metals Cr, Fe and Co too low in energy beside many of their compounds, so one that has been made can seem unstable, most of all where that element is among its competing phases.", "r²SCAN can give a metal moments that are too large, or that the real one lacks, and can choose the wrong order."], "values": {"mean_charges_e": {"Zr": 1.19, "V": -0.09, "Fe": -1.14, "Co": -1.06}, "charges_of_unlike_sites_e": {"V1": -0.25, "V2": 0.31, "V3": -0.21}, "mean_basin_volumes_Å3": {"Zr": 15.1, "V": 14.7, "Fe": 17.2, "Co": 16.3}}, "structure": {"cell": {"a": 8.166, "b": 5.189, "c": 8.801}, "sites": [["Zr", "4c", 0.1994, 0, 0], ["Zr", "4c", 0.3162, 0, 0.3334], ["V", "2a", 0, 0, 0.493], ["V", "2b", 0.5, 0, 0.8243], ["V", "4d", 0, 0.2493, 0.251], ["Fe", "4c", 0.2572, 0, 0.6642], ["Co", "4e", 0.5, 0.2475, 0.0733]], "relaxed_in": "r²SCAN", "starting_structure": "a calculated one, made by putting other elements into a structure from the Materials Project or the Crystallography Open Database and relaxing it with the learned potential PET-OMat"}, "ground_state": {"method": "r²SCAN", "program": "our DFT code", "energy_above_hull_meV_per_atom": 52, "magnetic_order": "antiferromagnetic"}, "run_times": {"this_property": ["Our DFT code, r²SCAN single point with Bader charges (24 atoms, 240 k-points, spin-polarised): 6.2 min on 16 vCPUs (AMD EPYC)."]}}